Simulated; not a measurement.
{"formula": "LaMg4In2", "space_group": "P4_2/mnm", "property": "relaxed structure and formation energy", "method": {"name": "r²SCAN", "program": "dft", "known_error": "On alloys and other crystals with few anions or none in our tests, it missed measured formation enthalpies by 0.05 eV per atom and volumes by 1.5% on average. Its competing phases and elements may have used any of our builds. Put on one zero, their energies agreed within 0.13 meV per atom in nine of ten, but about one magnetic run in fifty ended in another state."}, "notes": ["A learned potential took the relaxation's first steps, and DFT finished it. No distortion of lower symmetry was looked for, except any that an order of spins or orbitals brings, so the crystal may be unstable against one.", "The hull is built from a list of measured and predicted phases of these elements, in the same method. Most of those were relaxed by a learned potential and then loosely by DFT, which in a few left the potential's cell as it was.", "The states at the Fermi level are averaged over about 0.1 eV.", "The formation energy is relative to double hcp La, hcp Mg and tetragonal In.", "Our list of phases has no other structure of this formula, so none was compared."], "caution": "Some of these results are doubtful; see the notes after them.", "values": {"formation_energy_eV_per_atom": -0.307, "energy_above_hull_meV_per_atom": 21, "cohesive_energy_eV_per_atom": 2.53, "band_gap_eV": 0.0, "states_at_fermi_level_per_eV_per_atom": 0.56, "unenhanced_sommerfeld_coefficient_mJ_per_K2_per_mol_of_atoms": 1.32, "density_g_per_cm3": 4.35, "volume_Å3_per_atom": 25.41, "magnetic_order": "none", "dimensions_of_bonding": 3, "is_polar": false, "nearest_neighbours_Å": {"Mg–In": 2.89, "La–In": 3.48}, "neighbours": {"La": "6 In (4 at 3.48 and 2 at 3.58 Å) and 12 Mg (4 at 3.78 and 8 at 3.88 Å)", "Mg": "3 In (1 at 2.89 and 2 at 2.93 Å), 6 Mg (1 at 3.05, 1 at 3.20 and 4 at 3.26 Å) and 3 La (1 at 3.78 and 2 at 3.88 Å)", "In": "6 Mg (2 at 2.89 and 4 at 2.93 Å) and 3 La (2 at 3.48 and 1 at 3.58 Å)"}, "lowest_mixture_of_other_formulas": [{"formula": "LaMg2In2", "space_group": "I4/mmm", "share_of_atoms": 0.714, "formation_energy_eV_per_atom": -0.46, "structure_is_from": "OQMD"}, {"formula": "Mg", "share_of_atoms": 0.286}], "energy_above_that_mixture_meV_per_atom": 21}, "structure": {"cell": {"a": 8.71, "c": 4.689}, "sites": [["La", "2a", 0, 0, 0], ["Mg", "8i", 0.1574, 0.595, 0], ["In", "4f", 0.2907, 0.2907, 0]], "relaxed_in": "r²SCAN", "before_relaxation": {"source": "a calculated one from the Alexandria database", "space_group": "P4_2/mnm", "cell": {"a": 8.728, "c": 4.712}, "sites": [["La", "2a", 0, 0, 0], ["Mg", "8i", 0.1559, 0.5964, 0], ["In", "4f", 0.2932, 0.2932, 0]]}}, "notes_on_the_results": {"notes": ["In a separate calculation of its elastic constants at 0 K, a strain lowered the structure's energy, so it came out mechanically unstable. These values are for it undistorted.", "The relaxed crystal is itself among the listed phases, one from Alexandria.", "No lower state came from starting with parallel or opposed spins."]}, "run_times": {"relaxation_and_ground_state": ["The learned potential PET-MAD, first guess at the structure, which DFT may not use (14 atoms): 17 s on 4 vCPUs (Intel Xeon).", "r²SCAN single point, 9 runs: from 9 s (14 atoms, 108 k-points, light settings) to 61 s (28 atoms, 54 k-points, spin-polarised, light settings) on 4 vCPUs, summing to 3.5 min.", "r²SCAN relaxation (14 atoms, 108 k-points, 6 steps): 20 s on 4 vCPUs (Intel Xeon Gold 6455B).", "r²SCAN single point with band energies (14 atoms, 160 k-points, bands at 74 k-points): 28 s on 4 vCPUs (Intel Xeon 6975P-C).", "Together these used 18 vCPU-minutes."]}}